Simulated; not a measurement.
{"step": "Rh(acac)(CO)2* → Rh(CH3C(O)CHC(CH2)O)(CO)2* + H*", "covered_by": "CO*, 6 in the cell, or 3.8 a nm²", "abbreviations": {"acac": "acetylacetonate, C5H7O2"}, "face": "Rh(111)", "about": "Part of a network of reactions for the thermal atomic layer deposition of Rh on itself. The slab was cut from the crystal at rev-vdW-DF2's lattice (a = 3.811 Å), and is 6.6 Å thick, with its lowest 50% of atoms held. In rev-vdW-DF2's tests of this slab with Cl, CO and an adatom, a finer k-mesh than the energies' moved an energy of adsorption by up to 0.01 eV (0.6%), a wider cell (where the site was the same) by 0.04 eV (2.1%), and more held layers by 0.06 eV (3.0%), where the percentages are of those energies' mean size. The clean slab has no moment in rev-vdW-DF2, but r²SCAN+rVV10 has a magnetic state that is 3 meV an atom lower, which isn't used.", "method": "Plane-wave PAW DFT in our DFT code. rev-vdW-DF2 made the structures and vibrations, from starts that learned potentials proposed, and r²SCAN+rVV10, optB88-vdW and RPBE are single points on those structures. optB88-vdW is close kin to rev-vdW-DF2, so their agreement shows little. RPBE has no dispersion, so it binds large fragments too weakly, to the slab and to each other. A star marks what is adsorbed. Energies are electronic, with no zero-point energy unless they say so. PET-MAD ran with D3 dispersion. The slab is Rh100, with its lowest 50 atoms held, in a cell of 1.57 nm² by 25 Å, with a dipole correction. Its k-mesh is 2×2 shifted for structures and 3×3 for energies, which are extrapolated from a Gaussian smearing of 0.2 eV. Each energy had a search for lower electronic states. rev-vdW-DF2's also tested for a magnet, and the other methods have spin only where it found one. In a bond or a structure the slab's atoms are marked (s) and the layer's (l), and z is from the slab's highest atom under the layer alone. Atoms count as bonded within 1.22 times the sum of their covalent radii plus 0.1 Å, and hollows of different stacking aren't told apart. Wavenumbers are with the slab held still, so by the reduced mass the stretch of a bond to one of its atoms is too low, by up to about half where that atom is much the lighter. The layer is held still too, so the stretch of a heavy atom's bond to one of its light atoms can be several times too low. The layer's copies are spectators, and whatever the equation names is added to them. Every structure has that same count, which stay whole on the slab but are arranged anew, and its energy is taken against the layer alone, as its own search arranged it, which needn't be the lowest way. What is added can squeeze the spectators into the rest of a small cell, which can cost more than on a wide face at this coverage. Only a metal atom that is added, bare or in a complex, may bond to spectators, and not if one of its ligands is their like. Any other bond to one counts as another species, and so as another step. Whether such a layer would form, or last at a process's temperature, isn't tested here. Each reactant and product is at its lowest found, in a cell of its own with the whole layer. But Rh(acac)(CO)2* was sought by landing the free molecule, so a lower form may lie behind a barrier. A path may pass through such a form, and the values still count from the given one.", "the_layer_alone_in_rev-vdW-DF2": {"copies_by_their_bonds": {"C to 3 Rh": 6}}, "search": "The learned potential PET-MAD began 18 scans and 40 guesses with the bonds half made, tried tops in 64 further arrangements of the spectators, and refined the lowest. DFT tried 3 of its lowest paths, and a lower one may exist. Moves between sites, of the spectators too, are taken to be faster than the step.", "known_errors": ["Against 15 barriers of small molecules on Ru, Rh, Ir and NiAl, derived from measurements (three are those of functionals that match molecular beams, one of them RPBE), the mean absolute error was 0.41 eV (46% of the mean size) in rev-vdW-DF2, 0.50 (55%) in r²SCAN+rVV10, 0.35 (39%) in optB88-vdW and 0.16 (18%) in RPBE. On average rev-vdW-DF2 put the 7 from the gas 0.56 eV (77%) too low, the 5 splittings on the surface 0.29 eV (31%) too low and the 3 recombinations 0.28 eV (22%) too high. In rev-vdW-DF2, 29 differences between them of over 0.2 eV (0.87 on average) were 58% off, and 86% had the right sign. So rev-vdW-DF2 missed our pass mark (0.2 eV and 25%, with differences under 50% off and 85% right in sign). RPBE met it. Trends between faces are barely tested. No measured case had a halogen, a precursor or a large ligand, or was on Mo or a silicide.", "In all 26 whole reactions that were checked against tabulated enthalpies (of metal halides, carbonyls and RuO₄), all four methods put the way from the gaseous precursor to the film too far uphill, by a mean 1.6 to 1.9 eV a molecule (47% to 57% of the mean size). Their spread doesn't show this error, and how it's shared among the steps is unknown.", "That check is of clean faces. Among spectators only two values were checked, water's binding among O on Ru and CO's barrier to burning among O on Rh (with 0.44 of a layer, against the measured 0.5), and the mean absolute error was 0.18 eV (20% of the mean size) in rev-vdW-DF2, 0.33 (37%) in r²SCAN+rVV10, 0.18 (21%) in optB88-vdW and 0.27 (30%) in RPBE. These are too few for a pass.", "A lower arrangement may exist. A fragment that is no step's reactant has seldom had such a start.", "Of 161 random states and tops on covered faces, a search twice as long from another seed found one lower by over 0.1 eV for 29 (18%), by 1.12 eV at most, and only a higher one for 25. It found one for 1 of the 2 that had none.", "In 14 random cases with no spin in the narrower cells, VASP's r²SCAN+rVV10 gave the saddles' heights over their two ends within 0.008 eV of this program's on average (1.0% of their mean size), and 0.04 eV at worst."], "outcome": "The top is a saddle that was converged on DFT's forces, with a negative curvature along its mode. DFT relaxations from its two sides gave the structures before and after it. Those could stop at 0.05 eV/Å, so either may be a shelf and no true minimum.", "top_above_the_reactants_eV": {"covered": {"rev-vdW-DF2": 0.46, "r²SCAN+rVV10": 0.45, "optB88-vdW": 0.54, "RPBE": 0.5, "range": "0.09 eV, 18% of their mean size (0.09 eV without RPBE)"}, "clean": {"rev-vdW-DF2": 0.35, "r²SCAN+rVV10": 0.33, "optB88-vdW": 0.43, "RPBE": 0.42}}, "top_above_the_free_molecule_eV": {"covered": {"rev-vdW-DF2": -3.05, "r²SCAN+rVV10": -3.75, "optB88-vdW": -3.05, "RPBE": -0.05, "range": "3.70 eV, 149% of their mean size (0.70 eV without RPBE)", "signs": "agree"}, "clean": {"rev-vdW-DF2": -2.92, "r²SCAN+rVV10": -3.62, "optB88-vdW": -2.84, "RPBE": -0.25}}, "rise_of_the_top_from_the_clean_face_eV": {"rev-vdW-DF2": -0.12, "r²SCAN+rVV10": -0.13, "optB88-vdW": -0.2, "RPBE": 0.2, "range": "0.40 eV, 246% of their mean size (0.08 eV without RPBE)", "signs": "differ, but only by RPBE's"}, "entrance": "PET-MAD pressed the molecule through the layer onto the slab and lifted it off in several ways, and DFT relaxed only the highest point of the lowest one or two, with the height of its centre held and springs that keep its bonds from stretching far, which can raise it. A point whose layer then moved by over 0.8 Å is passed over, so the easiest way in may be lower. It lay 2.7 Å from the slab, and at -0.56 eV against the free molecule in rev-vdW-DF2. So no clear barrier over the gas was seen, but the potential may hide one further in.", "rates": {"about": "By transition-state theory, at kT/h over the highest in free energy of the top and the two sides, with no tunnelling, diffusion or count of equivalent paths. Where two fragments meet, a constant is per site, and is to be multiplied by both coverages. The adsorbate's atoms vibrate harmonically on a rigid slab, with imaginary modes and those under 50 cm⁻¹ raised to that, which understates the entropy of what is loosely bound. They leave out the layer's own vibrations and the entropy of its arrangements. The products apart have no energy here, so no rise to them is counted.", "°C": [200, 300, 400], "forward": {"rev-vdW-DF2_zero_point_change_to_the_top_eV": -0.14, "rev-vdW-DF2_prefactor_over_the_top_at_300_°C_per_s": "1.9e+12", "log10_rate_constant_per_s": {"rev-vdW-DF2": [8.9, 9.5, 10.0], "r²SCAN+rVV10": [9.0, 9.6, 10.0], "optB88-vdW": [8.0, 8.8, 9.4], "RPBE": [8.4, 9.1, 9.6], "range": [1.0, 0.8, 0.6], "range_without_RPBE": [1.0, 0.8, 0.6]}}, "from_the_gas": {"about": "Of an ideal gas that is trapped at every collision, and then either leaves or takes this step, on 15 sites a nm². It assumes a free way to where the path begins, which may be a ready hole in the layer, so the real chance may be orders of magnitude lower.", "collisions_per_site_and_s_at_10_Pa": [5000.0, 4600.0, 4200.0], "log10_chance_per_collision_if_the_way_in_is_free": {"rev-vdW-DF2": [0.0, 0.0, 0.0], "r²SCAN+rVV10": [0.0, 0.0, 0.0], "optB88-vdW": [0.0, 0.0, 0.0], "RPBE": [-5.2, -5.5, -5.6], "range": [5.2, 5.5, 5.6], "range_without_RPBE": [0.0, 0.0, 0.0]}}}, "in_rev-vdW-DF2": {"apart": {"Rh(acac)(CO)2*": "Rh to 3 Rh; C to 1 Rh (×4); O to 1 Rh"}, "along_the_path": {"before": {"eV_against_the_top_on_the_structures_mesh": -0.37, "parting_C11–H14_Å": 1.1, "bonded": "Rh to 3 Rh; C to 1 Rh (×3)"}, "top": {"eV_against_the_top_on_the_structures_mesh": 0.0, "parting_C11–H14_Å": 1.45, "bonded": "Rh to 3 Rh; C to 1 Rh (×5); H to 1 Rh"}, "after": {"eV_against_the_top_on_the_structures_mesh": -0.3, "parting_C11–H14_Å": 2.14, "bonded": "Rh to 3 Rh; C to 1 Rh (×4); H to 3 Rh"}}, "at_the_top": {"bonds_to_the_slab_Å": {"Rh1–Rh(s)": [2.52, 2.65, 2.78], "C8–Rh(s)": [2.2], "C10–Rh(s)": [2.48], "C11–Rh(s)": [2.31], "H14–Rh(s)": [1.73], "C16–Rh(s)": [1.96], "C18–Rh(s)": [1.96]}, "own_bonds_Å": {"C2–C6": 1.5, "Rh1–O7": 2.11, "C6–O7": 1.27, "C6–C8": 1.45, "C8–C10": 1.49, "C10–C11": 1.46, "Rh1–O15": 2.07, "C10–O15": 1.29, "Rh1–C16": 2.03, "C16–O17": 1.17, "Rh1–C18": 2.06, "C18–O19": 1.17}, "bader_charge_e": -0.14, "bader_charges_e": {"Rh1": 0.66, "C2": 0.0, "C6": 0.78, "O7": -1.07, "C8": -0.11, "C10": 0.73, "C11": -0.11, "O15": -1.06, "C16": 0.86, "O17": -1.06, "C18": 0.86, "O19": -1.05}, "work_function_eV": {"the_layer_alone": 6.52, "with_it": 5.92}, "wavenumbers_cm-1": "752i 55 68 81 85 94 108 141 154 160 169 206 219 228 245 253 276 298 349 380 386 391 406 434 443 463 473 534 572 644 661 797 877 906 927 971 993 1064 1070 1152 1217 1333 1345 1384 1397 1403 1423 1452 1513 1840 1856 2932 2994 2998 3010 3049 3080", "to_the_nearest_spectators_Å": ["H5–O(l) 2.64", "O17–O(l) 3.07", "C18–O(l) 3.16"], "structure_Å": "Rh1 0.00 0.00 2.10; C2 -4.12 -1.00 3.27; H3 -4.12 -0.80 4.35; H4 -5.07 -0.64 2.86; H5 -4.01 -2.08 3.13; C6 -2.95 -0.26 2.68; O7 -1.83 -0.86 2.70; C8 -3.13 1.10 2.23; H9 -4.11 1.52 2.50; C10 -2.02 2.08 2.40; C11 -2.36 3.51 2.41; H12 -1.62 4.10 2.95; H13 -3.40 3.75 2.67; H14 -2.24 4.39 1.27; O15 -0.83 1.77 2.77; C16 0.69 -1.91 2.03; O17 0.96 -2.63 2.91; C18 1.94 0.70 2.14; O19 2.62 0.86 3.08; Rh(s) 0.54 -1.65 0.09; Rh(s) -0.81 0.75 -0.16; Rh(s) 1.88 0.74 0.18; Rh(s) -3.48 0.76 0.09; Rh(s) -2.15 3.08 0.14; O(l) -4.70 -4.59 2.64; O(l) 2.05 -5.49 2.59; O(l) 1.84 3.82 2.58"}}, "run_times": ["a search for a fragment's layers with the learned potential PET-MAD (162 atoms): 3,281 s on 16 vCPUs (AMD EPYC).", "anneals by molecular dynamics, and relaxations with a learned potential, and not DFT (112 atoms): 115 s on one shared H100.", "relaxations with a learned potential, and not DFT (112 atoms): 1 s on one shared H100.", "rev-vdW-DF2 relaxation of a slab in our DFT code, 4 runs (112 atoms): 135 to 234 s each on 16 vCPUs (AMD EPYC, Intel Xeon).", "rev-vdW-DF2 single point on a slab in our DFT code, with a search for lower electronic states, 3 runs (112 to 131 atoms): 82 to 898 s each on 16 vCPUs (AMD EPYC).", "a search for a fragment's poses with the learned potential PET-MAD (119 atoms): 940 s on 16 vCPUs (AMD EPYC).", "a search for a step's saddles with the learned potential PET-MAD, 2 runs (119 to 131 atoms): 1,053 to 1,861 s each on 16 vCPUs (AMD EPYC).", "a search for a fragment's poses among spectators with the learned potential PET-MAD (131 atoms): 1,311 s on 16 vCPUs (AMD EPYC).", "rev-vdW-DF2 search for a saddle and its ends in our DFT code, with the learned potential PET-MAD choosing the steps (131 atoms): 2,675 s on 16 vCPUs (AMD EPYC).", "r²SCAN+rVV10 single point on a slab in our DFT code, with a search for lower electronic states, 2 runs (112 to 131 atoms): 476 to 1,873 s each on 16 vCPUs (AMD EPYC, Intel Xeon).", "optB88-vdW single point on a slab in our DFT code, with a search for lower electronic states, 2 runs (112 to 131 atoms): 339 to 556 s each on 16 vCPUs (Intel Xeon).", "RPBE single point on a slab in our DFT code, with a search for lower electronic states, 2 runs (112 to 131 atoms): 163 to 374 s each on 16 vCPUs (Intel Xeon).", "rev-vdW-DF2 force constants of an adsorbate by finite differences in our DFT code, 4 runs (131 atoms): 1,149 to 2,127 s each on 16 vCPUs (AMD EPYC, Intel Xeon)."]}